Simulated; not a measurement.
{"formula": "Sr5Sn4", "space_group": "C2/m", "property": "Mössbauer parameters", "of": {"nucleus": "119Sn"}, "method": {"name": "r²SCAN", "program": "dft", "known_error": "In our tests its isomer shifts missed 27 measured ones by 0.12 mm/s on average, and its splittings were typically a quarter off, and too large for tin(II)."}, "notes": ["The parameters are for atoms at rest. Velocities are for the γ ray of 23.87 keV. The splitting has the sign of eQVzz, for the excited level's tabulated quadrupole moment Q of −132 mb (Stone, IAEA, INDC(NDS)-0833, 2021). A site's number counts its element's sites in the structure's order.", "The isomer shift is against CaSnO₃ or SnO₂, from the density at the nucleus by a straight line that is fitted to the measured shifts of 27 sites. How well it ranks similar crystals hasn't been tested.", "Spin–orbit coupling is left out, which can move the gradients at and beside Sn. In our tests it moved some heavy elements' by next to nothing, and Bi's in Bi₂Se₃ by over half."], "values": {"sites": {"Sn1": {"isomer_shift_mm_per_s": 1.98, "quadrupole_splitting_mm_per_s": 1.71, "Vzz_1e21_V_per_m2": -19.4, "asymmetry": 0.62, "Vzz_axis": "along b"}, "Sn2": {"isomer_shift_mm_per_s": 1.92, "quadrupole_splitting_mm_per_s": -1.47, "Vzz_1e21_V_per_m2": 16.5, "asymmetry": 0.68, "Vzz_axis": "towards a neighbouring Sn"}}, "mean_isomer_shift_mm_per_s": 1.95}, "structure": {"cell": {"a": 11.964, "b": 5.159, "c": 11.306, "beta": 111.88}, "sites": [["Sr", "2a", 0, 0, 0], ["Sr", "4i", 0.096, 0, 0.3935], ["Sr", "4i", 0.2429, 0, 0.8251], ["Sn", "4i", 0.3822, 0, 0.3893], ["Sn", "4i", 0.4505, 0, 0.1637]], "relaxed_in": "r²SCAN", "starting_structure": "a calculated one from the Alexandria database"}, "ground_state": {"method": "r²SCAN", "program": "dft", "energy_above_hull_meV_per_atom": 24, "magnetic_order": "none"}, "notes_on_the_results": {"notes": ["By Löwdin's projections, Sn1's valence shell holds 1.35 s and 3.00 p electrons, of which the p orbital along the axis of Vzz holds 1.21 electrons, and the two across it 0.90 each on average; Sn2's valence shell holds 1.34 s and 3.19 p electrons, of which the p orbital along the axis of Vzz holds 0.85 electrons, and the two across it 1.17 each on average. These counts move charge from anions to cations, so they compare only between sites with like neighbours, and to about 0.03 electron. In our tests such counts followed large changes of a gradient, but not always those of about 10%. In a few test crystals an s electron was worth about +3.6 mm/s of shift, and a p electron −0.4."]}, "run_times": {"this_property": ["r²SCAN single point with electric field gradients, 2 runs (9 atoms): 18 s (675 k-points) and 33 s (1,512 k-points) on 16 vCPUs (AMD EPYC).", "r²SCAN single point (9 atoms, 288 k-points): 17 s on 16 vCPUs (AMD EPYC).", "Together these used 18 vCPU-minutes."]}}